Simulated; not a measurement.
{"formula": "Ba4SI4", "space_group": "C2/m", "property": "band gap", "method": {"name": "HSE06, without phonons or spin–orbit coupling", "program": "dft", "known_error": "In our tests HSE06 closed several narrow gaps, of up to 0.3 eV, and an optical one of 0.75 eV. A zero can also be false where the real crystal has a lower symmetry."}, "notes": ["The calculation keeps the crystal's symmetry, so it could miss a gap that needs orbitals or charges to order, or atoms to pair."], "structure": {"cell": {"a": 15.642, "b": 4.739, "c": 11.693, "beta": 119.9}, "sites": [["Ba", "4i", 0.185, 0, 0.282], ["Ba", "4i", 0.4097, 0, 0.0838], ["S", "2a", 0, 0, 0], ["I", "4i", 0.1854, 0, 0.7864], ["I", "4i", 0.4042, 0, 0.5886]], "relaxed_in": "r²SCAN+rVV10", "starting_structure": "a calculated one from the Alexandria database"}, "values": {"band_gap_eV": 0.0, "band_gap_with_spin_orbit_eV": null}, "ground_state": {"method": "r²SCAN+rVV10", "program": "dft", "energy_above_hull_meV_per_atom": 32, "band_gap_eV": 0.0, "band_gap_with_spin_orbit_eV": 0.0, "magnetic_order": "none"}, "notes_on_the_results": {"notes": ["HSE06 with spin–orbit coupling wasn't run, since so plain a metal would have no gap with it either."]}, "run_times": {"this_property": ["HSE06 single point with band energies (9 atoms, 54 k-points, bands at 10 k-points): 31 s on 32 vCPUs (Intel Xeon)."]}}